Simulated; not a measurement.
{"formula": "Ni7Pt2Cu", "space_group": "P-1", "property": "magnetocrystalline anisotropy and orbital moments", "method": {"name": "r²SCAN with spin–orbit coupling, in the projected form, by second variation, summed by tetrahedra, without the spins' canting", "program": "dft", "known_error": "On 20 ferromagnetic metals in our tests, given their measured structures and orders, it had the measured easy direction for 16 and the anisotropy constant within a factor of two for 10, but another order can reverse its sign. r²SCAN has no unique form for spins that can tilt. On 60 random magnets with small cells, in the DFT code but with smearing, older PAW data and coarser k-meshes, the spin–orbit part in its multicollinear form, which we trust less, differed from the projected form's by a median of 21%, and had the other sign for 6."}, "notes": ["The anisotropy field is 2K/M, the magnetic hardness is √(K/μ₀M²), and the bound on the energy product is for a coercivity as large as that field.", "With so heavy an element, second variation can be a third off a self-consistent result.", "The anisotropy is for 0 K, and includes the dipolar energy. We haven't tested the orbital moments against measurements.", "An element's sites are numbered as they come in the structure.", "The remaining notes are on the crystal's structure and ground state.", "r²SCAN can give a metal moments that are too large, or that the real one lacks, and can choose the wrong order."], "values": {"anisotropy_constant_MJ_per_m3": 5.62, "anisotropy_energy_meV_per_magnetic_atom": 0.59, "easy_axis": "[0.15 1 −0.39]", "hard_axis": "[0.53 1 0.84]", "direction_is_clear_of_the_k_point_error": true, "anisotropy_field_T": 24, "magnetic_hardness_parameter": 4.52, "bound_on_the_energy_product_kJ_per_m3": 69, "spin_magnetisation_T": 0.59, "orbital_moments_μB": {"spins along [0.15 1 −0.39]": {"Ni1": 0.061, "Ni2": 0.051, "Ni3": 0.008, "Ni4": 0.049, "Pt": 0.076, "Cu": -0.008}, "spins along [1 −0.11 −0.02]": {"Ni1": 0.042, "Ni2": 0.034, "Ni3": 0.038, "Ni4": 0.045, "Pt": 0.075, "Cu": 0.003}}}, "structure": {"cell": {"a": 4.397, "b": 4.414, "c": 6.782, "alpha": 108.59, "beta": 102.27, "gamma": 99.85}, "sites": [["Ni", "1a", 0, 0, 0], ["Ni", "2i", 0.2083, 0.4017, 0.3975], ["Ni", "2i", 0.2962, 0.5944, 0.0971], ["Ni", "2i", 0.4102, 0.8038, 0.8059], ["Pt", "2i", 0.1058, 0.2073, 0.7073], ["Cu", "1f", 0.5, 0, 0.5]], "relaxed_in": "r²SCAN", "starting_structure": "a calculated one from the Alexandria database"}, "ground_state": {"method": "r²SCAN", "program": "dft", "energy_above_hull_meV_per_atom": 38, "magnetic_order": "ferromagnetic"}, "notes_on_the_results": {"notes": ["Spin–orbit coupling is added to the collinear state by second variation. In r²SCAN the spin moments within atomic spheres are Ni1 0.89, Ni2 0.85, Ni3 0.77, Ni4 0.89, Pt 0.26, Cu 0.04 μB.", "The easiest direction is [0.15 1 −0.39]. Spins along [1 −0.11 −0.02] cost 0.59 meV per magnetic atom more, and along [0.53 1 0.84], the hardest, 0.70. The barrier between the first two is K = 5.62 MJ/m³, to within about 0.24 from the k-points and how they are summed.", "In meV per magnetic atom, the energy along [1 −0.11 −0.02] less that along [0.15 1 −0.39] is made of +0.54 from spin–orbit coupling in second variation with smearing, +0.05 from removing the smearing and +0.00 from the dipolar fields between the atoms (without a sample's shape). Half the change in each element's spin–orbit energy is Ni −0.07, Pt +0.59, Cu −0.01. That splits what two elements cause together equally between them, and would add up to the first part if second order were exact.", "Orbital moments are means over a site's atoms, projected on orthogonalised (Löwdin) atomic orbitals, in second variation, and positive where parallel to the atom's spin.", "The dipolar part is summed over the spin density of the run without spin–orbit coupling. It leaves out each atom's field on itself, taking an atom to be all the points that lie nearest to it.", "In its projected form, r²SCAN sees the spin density only along the direction that is being tested, so a tilt of the spins away from that direction has no exchange field. Symmetry lets the spins cant when they lie along some of these directions. The projected form leaves out the energy of that canting, which can exceed the whole anisotropy, and reverse its sign.", "The finest k-mesh has 3,240 points. The directions' energies are summed on it by tetrahedra, which have no smearing but converge more slowly with the k-mesh. The density, the spin and orbital moments and the elements' shares have a Gaussian smearing of 0.1 eV. The PAW data and the cutoff, of 627 eV, are the defaults of the DFT code."]}, "run_times": {"this_property": ["r²SCAN single point (10 atoms, 405 k-points, spin-polarised): 74 s on 16 vCPUs (Intel Xeon).", "NumPy and SciPy, dipolar sum over the spin density: 7 s on 16 vCPUs (Intel Xeon).", "r²SCAN single point with force-theorem magnetic anisotropy, continued from the converged state (10 atoms, 405 k-points, 3,240-point k-mesh for the non-self-consistent bands, spin-polarised): 10 min on 16 vCPUs (Intel Xeon).", "Together these used 3.1 vCPU-hours."]}}